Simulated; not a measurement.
{"formula": "BiScO3", "space_group": "Pnma", "property": "orbital make-up of the electronic states", "method": {"name": "r²SCAN, with Löwdin's projections of the states", "program": "our DFT code", "known_error": "In our tests on 61 crystals, our DFT code and VASP agreed within 0.05 eV on a centre and 1 point on a share nine times in ten, but another choice of orbitals often changes a share by 10 to 60% of itself, and typically moves a centre by 0.1 eV, or by 0.3 for an early metal's d and 0.7 for a metal's p."}, "notes": ["Our DFT code projects the states on free atoms' orbitals, made orthogonal by Löwdin's method, and our own script averages over energy, so counts and shares are approximate.", "A shell's centre is the mean energy of the middle 80% of its filled states, over all its element's atoms, and its marks are the means around their 10% and 90% points. Its count includes its share of the bonds, so a formally empty shell has one too.", "What a shell has below the lowest energy that is counted, as in the 2s bands of N, O and F, is left out, so its count can be short.", "Energies are from the valence-band top, and states are counted down to −12 eV, or −17 for Bi 6s. A shell may have gaps between its marks, so its centre is a mean and needn't be a level. Weight in a distant band can pull a mark far out, and the centre too.", "The shares of the highest filled and the lowest empty state are means over any states that are degenerate with them. Those within 0.3 eV can differ, since a flatter band nearby can outweigh that state.", "The rest of the states lies in shells that aren't named, such as most elements' outer s, or in no orbital, as between the atoms. Most metals' empty p shells aren't projected on, so their neighbours' counts and shares take in part of that weight.", "The d shell of Sc is wide enough to take in part of the neighbours' states, so its weight in the filled states can be too high.", "These states are calculated without spin–orbit coupling, which would split Bi 6p.", "The remaining notes are on the crystal's structure and ground state.", "With spin–orbit coupling a gap in r²SCAN is usually too narrow, so it needn't be nearer the real one than the gap without."], "caution": "The crystal's structure or ground state is in some doubt; see the notes after the results.", "values": {"filled_shells": {"Bi 6s": {"electrons_per_atom": 1.7, "centre_eV": -7.97, "lower_mark_eV": -9.4, "upper_mark_eV": -0.8}, "Bi 6p": {"electrons_per_atom": 1.4, "centre_eV": -3.21, "lower_mark_eV": -4.3, "upper_mark_eV": -1.1}, "Sc 3d": {"electrons_per_atom": 1.2, "centre_eV": -2.66, "lower_mark_eV": -4.8, "upper_mark_eV": -1.0}, "O 2p": {"electrons_per_atom": 5.0, "centre_eV": -2.08, "lower_mark_eV": -4.0, "upper_mark_eV": -0.6}}, "shares_within_0.3_eV_of_the_valence_band_top_percent": {"O 2p": 81, "Bi 6s": 11, "Bi 6p": 4, "Sc 3d": 2, "the rest": 2}, "shares_within_0.3_eV_of_the_conduction_band_bottom_percent": {"Bi 6p": 59, "O 2p": 15, "Sc 3d": 9, "the rest": 17}, "shares_of_the_highest_filled_state_percent": {"O 2p": 78, "Bi 6s": 14, "Bi 6p": 5, "the rest": 2}, "shares_of_the_lowest_empty_state_percent": {"Bi 6p": 60, "O 2p": 14, "Sc 3d": 9, "the rest": 18}}, "structure": {"cell": {"a": 11.66, "b": 16.195, "c": 5.834}, "sites": [["Bi", "4c", 0.111, 0.25, 0.1883], ["Bi", "4c", 0.3792, 0.25, 0.8206], ["Bi", "8d", 0.1349, 0.0007, 0.321], ["Sc", "8d", 0.1212, 0.1251, 0.7542], ["Sc", "8d", 0.1285, 0.6247, 0.7509], ["O", "4c", 0.1626, 0.25, 0.8207], ["O", "4c", 0.3255, 0.25, 0.1829], ["O", "8d", 0.0092, 0.1482, 0.0369], ["O", "8d", 0.015, 0.6543, 0.4661], ["O", "8d", 0.0815, 0.5007, 0.6852], ["O", "8d", 0.233, 0.1043, 0.4671], ["O", "8d", 0.2551, 0.0927, 0.9731]], "relaxed_in": "r²SCAN", "starting_structure": "a measured one from the Crystallography Open Database"}, "ground_state": {"method": "r²SCAN", "program": "our DFT code", "energy_above_hull_meV_per_atom": 25, "magnetic_order": "none"}, "notes_on_the_results": {"notes": ["The remaining notes are on the crystal's structure and ground state.", "The ground state's band edges weren't searched for again with spin–orbit coupling, so its gap with that may be too wide.", "Without spin–orbit coupling, a wide gap in r²SCAN of an oxide of Bi is typically within about 10% of the measured edge of absorption."]}, "run_times": {"this_property": ["Our DFT code, r²SCAN single point with density of states (80 atoms, 45 k-points, 200-point k-mesh for the density of states): 9.2 min on 16 vCPUs (AMD EPYC)."]}}